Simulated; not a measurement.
{"formula": "SrPdGa3", "space_group": "Cmcm", "property": "surface energy and work function", "of": {"face": "(1 1 0)", "termination": "Pd, with Sr at 0.75 Å beneath it as cut"}, "method": {"name": "r²SCAN on a slab", "program": "dft", "known_error": "In our r²SCAN tests, work functions were 0.2 eV too low on average and up to 0.7 (37 faces of 16 crystals), and five elements' mean surface energies within 21% of measurement; compounds' are untested."}, "notes": ["The surface stress is rough: in our test on one face of a metal, it went from 0.8 to 1.9 N/m with the mesh and the thickness.", "The cut breaks 16.3 Sr–Ga (3.31 to 3.40 Å), 10.9 Pd–Ga (2.56 Å) and 10.9 Sr–Pd (3.49 to 3.65 Å) bonds per nm², for the two new faces together.", "The slab is bare and stoichiometric. A learned potential (PET-OMat) chose its cut and starting positions, from which r²SCAN relaxed it. A reconstruction may have been missed, and no other thickness was tried."], "values": {"surface_energy_J_per_m2": 0.96, "work_function_eV": 3.58, "tensile_surface_stress_averaged_over_directions_N_per_m": 0.0, "outer_atoms_move_out_from_slab_middle_A": {"Pd": -0.48}}, "structure": {"cell": {"a": 6.431, "b": 10.451, "c": 5.991}, "sites": [["Sr", "4c", 0, 0.2351, 0.25], ["Pd", "4c", 0, 0.9011, 0.25], ["Ga", "4c", 0, 0.6599, 0.25], ["Ga", "8e", 0.2804, 0, 0]], "relaxed_in": "r²SCAN", "starting_structure": "a calculated one from the Materials Project", "slab": {"atoms": 30, "thickness_A": 16.4, "surface_cell": {"a": 5.99, "b": 6.14, "gamma": 90.0}}}, "ground_state": {"method": "r²SCAN", "program": "dft", "energy_above_hull_meV_per_atom": 0, "magnetic_order": "none"}, "notes_on_the_results": {"notes": ["Another cut of this face gives 0.94 J/m²."]}, "run_times": {"this_property": ["The learned potential PET-OMat, first guess at the structure, which DFT may not use (10 atoms): 11 s on 4 vCPUs (AMD EPYC).", "The learned potential PET-OMat, screening and relaxations of candidate slabs, 4 runs (at most 112 atoms): from 56 s (1 face) to 3.4 min (13 faces) on 16 vCPUs, summing to 6.6 min.", "r²SCAN relaxation in a fixed cell, 5 runs (cell with vacuum): from 51 s (30 atoms, 42 k-points, 5 steps) to 2.2 min (60 atoms, 24 k-points, 5 steps) on 16 vCPUs (AMD EPYC), summing to 6.7 min.", "r²SCAN single point, 9 runs: from 20 s (10 atoms, 891 k-points) to 2.2 min (60 atoms, 54 k-points, cell with vacuum) on 16 vCPUs (AMD EPYC), summing to 11 min.", "Together these used 6.4 vCPU-hours.", "These runs were for 5 cuts of its faces together."]}}